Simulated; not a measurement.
{"formula": "ZrCuAu2", "space_group": "Pmmn", "property": "optical response and colour of a metal", "method": {"name": "r²SCAN", "program": "dft", "known_error": "In our tests on 21 metals, its reflectance near 633 nm missed the measured one by 4 percentage points in the median, but by 19 to 28 in copper, TiN and AuAl₂, and in an earlier test by 38 in VN."}, "notes": ["The spectrum is that of independent particles, without local fields or spin–orbit coupling. The free electrons' damping isn't calculated, but taken as 0.1 eV. The transitions between bands are smeared by 0.1 eV, and their lifetimes, which would smooth peaks and dips, are left out.", "A reflectance is a flat surface's at normal incidence, and the colour is that of its mirror reflection in daylight. They and ε are means over polarisations. The film is free-standing and has that mean ε, and the sunlight is AM1.5G. The sphere is far smaller than the wavelength, and a value for a range is a mean over photon energy.", "r²SCAN puts the filled d bands of Cu and Au too high, so any transitions from them begin too low, in a true metal by some tenths of an eV.", "The lowest plasmon is taken as the first energy at which ε₁ rises through zero with an ε₂ under 2, or under 5 if that zero is sharp. The strongest peak of energy loss can lie far higher. Over 8 eV ε₁ often grazes zero, so the plasmon can be many eV wide, and another zero could have counted. Its energy hasn't been tested against measurement."], "values": {"unscreened_plasma_energy_of_free_electrons_eV": 4.66, "least_unscreened_plasma_energy_over_polarisations_eV": 3.78, "polarisation_of_plasmon_and_onset": "along b", "lowest_plasmon_eV": 12.1, "interband_onset_eV": null, "reflectance_percent": {"450 nm": 46, "550 nm": 53, "633 nm": 55, "650 nm": 55}, "permittivity_at_633_nm": {"ε1": 0.57, "ε2": 19}, "interband_ε2": {"0.5 eV": 51, "0.75 eV": 29, "1 eV": 25, "1.25 eV": 25, "1.5 eV": 20, "2 eV": 19, "3 eV": 11, "5 eV": 10}, "colour_CIELAB": {"L*": 78, "a*": 0, "b*": 7, "C*": 7}, "sunlight_absorbed_by_an_opaque_piece_percent": 42, "daylight_through_a_10_nm_film_percent": 26, "width_of_hyperbolic_range_eV": 0.0, "absorption_of_a_small_sphere_in_water_um2_per_um3": {"400 to 700 nm": 18, "700 to 1350 nm": 5.6}, "mean_interband_ε2_from_800_to_2500_nm": 27}, "structure": {"origin_choice": 2, "cell": {"a": 4.728, "b": 6.088, "c": 4.744}, "sites": [["Zr", "2a", 0.25, 0.25, 0.1636], ["Cu", "2b", 0.25, 0.75, 0.1809], ["Au", "4e", 0.25, 0.5089, 0.6772]], "relaxed_in": "r²SCAN", "starting_structure": "a calculated one from the Alexandria database"}, "ground_state": {"method": "r²SCAN", "program": "dft", "energy_above_hull_meV_per_atom": 46, "magnetic_order": "none"}, "notes_on_the_results": {"notes": ["The free electrons' plasma energy is 4.66 eV (3.8 along a, 5.6 along b and 4.5 along c). The plasmon is given for light polarised along b, where the crystal conducts best. That polarisation's ε₁ first rises through zero at 2.72 eV, but with an ε₂ of 9.3 that is too damped to count as a plasmon. The lowest zero that is sharp, or has little loss, is the plasmon at 12.10 eV.", "Up to 8 eV, the mean ε₂ of the transitions between bands has a local peak of 13 at 4.6 eV. For light polarised along b, the ε₂ of the transitions between bands is already over 1 at 0.3 eV, the lowest energy that is looked at, so no onset is given. A clear window, in which it stays under 1 just above the plasmon, is looked for only where the plasmon lies under 5 eV.", "At 633 nm, by axis, ε is 4.0 + 20i along a, −6.0 + 12i along b and 3.8 + 26i along c. Depending on the polarisation, it reflects 51% along a, 58% along b and 55% along c, a contrast of 7 points.", "The absorption of a small sphere of it in water has no strong, clear peak between 0.5 and 5 eV, but rises to 54 μm² per μm³ by 5 eV. The sphere's plasmon needs ε₁ near −3.5 and a small ε₂.", "From 0.88 eV to 3.09 eV, ε₁ is negative for one polarisation and positive for another, and that is the widest of several such stretches. But to count as hyperbolic it has to be larger in size than ε₂ in both, and no such range is 0.05 eV wide. Within that stretch it comes nearest at 1.56 eV, where ε is −1.3 + 20i along a, −13 + 17i along b and 9.6 + 23i along c."]}, "run_times": {"this_property": ["r²SCAN single point with independent-particle optics (8 atoms, 480 k-points, 240-point k-mesh for the optics, 123 bands, k·p interpolation between the k-points): 96 s on 4 vCPUs (AMD EPYC)."]}}